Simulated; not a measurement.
{"formula": "NiO2", "space_group": "P6_3mc", "property": "band gap under pressure", "method": {"name": "r²SCAN+U+rVV10 (U = 2.4 eV on Ni), from cells of slightly less and more volume with the shape and atoms relaxed, at 0 K", "program": "dft", "known_error": "In our tests of r²SCAN on nine mostly stiff crystals without moments, the gap's dE/d ln V was on average 1.0 eV from the measured one and its dE/dP 7 meV per GPa, though a soft crystal's error per GPa can be many times that."}, "notes": ["Its molecules, chains or layers are only weakly bound to one another, so the modulus, and any slope per GPa, is rough.", "The remaining notes are on the crystal's structure and ground state.", "In a compound of low-spin Fe, Co or Ni without moments, the gap in r²SCAN+U+rVV10 can be too wide as well as too narrow."], "structure": {"cell": {"a": 2.77, "c": 8.703}, "sites": [["Ni", "2b", "1/3", "2/3", 0], ["O", "2a", 0, 0, 0.1085], ["O", "2b", "1/3", "2/3", 0.3916]], "relaxed_in": "r²SCAN+U+rVV10 (U = 2.4 eV on Ni)", "starting_structure": "a calculated one from the Alexandria database"}, "values": {"gap_slope_with_pressure_meV_per_GPa": -63.5, "gap_slope_with_log_volume_eV": 2.95, "least_direct_gap_slope_with_log_volume_eV": 1.65, "hydrostatic_bulk_modulus_GPa": 46.5}, "ground_state": {"method": "r²SCAN+U+rVV10", "program": "dft", "energy_above_hull_meV_per_atom": 155, "band_gap_eV": 1.52, "magnetic_order": "none"}, "notes_on_the_results": {"notes": ["With 2% less and more volume (steps of 0.02 in ln V), and the shape and atoms relaxed, the pressure changes by +1.06 and −0.79 GPa, which is a bulk modulus of 46.5 GPa. Each 1% of volume changes a by 0.05% and c by 0.91%.", "The r²SCAN+U+rVV10 gap changes by −59 meV when squeezed and by +59 meV when stretched, so dE/d ln V is 2.95 eV and dE/dP is −63.5 meV per GPa.", "The least direct gap changes by −34 meV when squeezed and by +32 meV when stretched, so its dE/d ln V is 1.65 eV and its dE/dP is −35.6 meV per GPa."]}, "run_times": {"this_property": ["r²SCAN+U+rVV10 relaxation in a fixed cell, 5 runs (6 atoms, 845 k-points): from 11 s (1 step) to 19 s (4 steps) on 4 vCPUs (AMD EPYC), summing to 76 s.", "r²SCAN+U+rVV10 single point with band energies, 3 runs (6 atoms, 845 k-points, bands at 68 k-points): 11 to 12 s each on 4 vCPUs (AMD EPYC), summing to 34 s.", "Together these used 7.3 vCPU-minutes."]}}